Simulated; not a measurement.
{"material": "amorphous Hf₀.₈P₀.₂O₂.₁ on GaN", "family": "amorphous insulators on GaN and silicon carbide", "design": {"channel": "GaN", "host": "Hf", "guest": "P", "share": 0.2, "nitrogen": 0}, "what": "one cell of amorphous Hf₀.₈P₀.₂O₂.₁", "formula": "Hf24O63P6", "method": "Quenched from the melt with the learned potential PET-MAD, which also gave the vibrations, and relaxed with its cell in r²SCAN (our DFT code). The gap with vibrations is from one snapshot, so its difference from the gap at rest is noisy. A gap is at Γ. It passes over one filled level for every 20 anions, and up to as many empty ones that are spread over fewer than ten atoms. The optical permittivity is from r²SCAN in VASP.", "check_against_measurements": {"summary": "Barriers for holes were compared with 18 photoemission values from three groups, mostly of simple oxides on GaN. A change of insulator within one group's values was 0.63 eV off, against 1.03 eV for predicting no change, but among the metal oxides alone it was hardly better than predicting no change. Barriers for electrons failed the same check (1.6 eV off, no better than no change), and oxynitrides, the interface's own dipole and the other properties are unchecked.", "properties": {"barrier for holes": {"bar": "missed, with an error in a change of 0.63 eV, where 0.5 was allowed and predicting no change gives 1.03", "least_change_taken_as_resolved": "0.65 eV"}}, "failed": {"barrier for electrons": "an error in a change of 1.63 eV, against a bar of 0.50 and 1.60 for predicting no change"}}, "known_limit": "Against 12 measured cases on GaN and SiC, ten of this method's conduction edges were within about 0.8 eV, as often high as low. MgO's was about 3 eV too low, and that of an oxide of Al and Ti 1.5 eV too high. So a change in the barrier for electrons between insulators was no better than predicting none.", "caveats": ["By our own rule, a cell is partly crystallised if its cations' strongest Bragg peak is over half a perfect crystal's. Glassy ones have 0.15 to 0.4 of it, and some lie between.", "The hybrid's gaps of these glasses can miss those of real films by about 2 eV either way. Silica's is 9.9 eV against a measured 8.9 (Afanas'ev and Stesmans, 2000), and MgO's barriers on GaN are 2.3 eV for holes and 0.1 for electrons, against a measured 1.2 and 2.8 (Supardan and colleagues, 2019)."], "quench_ps": 13.8, "partly_crystallised": false, "density_g_cm3": 6.872, "optical_permittivity_zz": 3.416, "gap_ev": {"r2scan": 4.929, "hse06": 6.066, "dielectric_dependent_pbe0": 7.26, "dielectric_dependent_pbe0_with_vibrations": 6.874}, "cations": {"Hf": {"anions_around": 6.042, "median_bond_angstrom": 2.09}, "P": {"anions_around": 4.0, "median_bond_angstrom": 1.525}}, "largest_force_left_ev_angstrom": 0.024, "structure_from_learned_potential": {"lattice_angstrom": [[10.995, 0.0, 0.0], [0.0, 10.995, 0.0], [0.0, 0.0, 10.995]], "sites_fractional": [["O", 0.6449, 0.6772, 0.4828], ["O", 0.5244, 0.0815, 0.9431], ["O", 0.6396, 0.4664, 0.006], ["Hf", 0.9454, 0.4149, 0.5784], ["O", 0.3797, 0.748, 0.556], ["Hf", 0.614, 0.6142, 0.3087], ["Hf", 0.4928, 0.26, 0.6755], ["Hf", 0.5686, 0.0774, 0.4141], ["O", 0.4278, 0.4743, 0.9495], ["O", 0.5593, 0.6781, 0.6928], ["O", 0.8454, 0.7888, 0.5935], ["O", 0.8525, 0.2716, 0.4908], ["O", 0.3133, 0.8469, 0.239], ["Hf", 0.3125, 0.4854, 0.257], ["Hf", 0.2708, 0.7597, 0.4039], ["O", 0.879, 0.9342, 0.1271], ["O", 0.6437, 0.1855, 0.7561], ["O", 0.1829, 0.0897, 0.2179], ["O", 0.2338, 0.9401, 0.4488], ["Hf", 0.7448, 0.8627, 0.4505], ["Hf", 0.1956, 0.7637, 0.1207], ["O", 0.8073, 0.8734, 0.922], ["O", 0.3173, 0.2703, 0.5932], ["O", 0.125, 0.3844, 0.5805], ["O", 0.9949, 0.7773, 0.0407], ["O", 0.9483, 0.6027, 0.2073], ["O", 0.2152, 0.3727, 0.1617], ["P", 0.5145, 0.4244, 0.0446], ["O", 0.0089, 0.9805, 0.9323], ["O", 0.443, 0.0824, 0.2889], ["Hf", 0.7853, 0.0992, 0.2024], ["O", 0.6104, 0.9215, 0.7563], ["O", 0.7607, 0.7379, 0.3043], ["O", 0.4751, 0.892, 0.0714], ["O", 0.849, 0.0715, 0.7743], ["Hf", 0.0759, 0.0158, 0.3551], ["O", 0.6761, 0.2155, 0.2975], ["O", 0.1264, 0.7056, 0.4953], ["O", 0.9586, 0.1356, 0.2547], ["O", 0.7669, 0.484, 0.2844], ["P", 0.482, 0.7545, 0.0585], ["O", 0.9495, 0.3743, 0.197], ["O", 0.3569, 0.6888, 0.0644], ["O", 0.3262, 0.1461, 0.0286], ["P", 0.9131, 0.4848, 0.2708], ["Hf", 0.2301, 0.0573, 0.596], ["P", 0.4374, 0.1853, 0.958], ["O", 0.7541, 0.1123, 0.0294], ["O", 0.6086, 0.2363, 0.5278], ["O", 0.4369, 0.0719, 0.5832], ["Hf", 0.9215, 0.7851, 0.2347], ["Hf", 0.7822, 0.1713, 0.6321], ["O", 0.324, 0.9301, 0.7342], ["Hf", 0.0327, 0.7544, 0.6351], ["Hf", 0.4772, 0.5874, 0.5516], ["Hf", 0.5703, 0.563, 0.843], ["O", 0.2085, 0.6285, 0.2567], ["O", 0.0361, 0.2338, 0.9915], ["Hf", 0.7031, 0.3529, 0.4153], ["O", 0.0948, 0.9278, 0.6497], ["Hf", 1.0, 0.1628, 0.8342], ["Hf", 0.3475, 0.0078, 0.1599], ["O", 0.9181, 0.9069, 0.3787], ["P", 0.2557, 0.3864, 0.541], ["Hf", 0.6926, 0.0312, 0.8729], ["Hf", 0.0874, 0.2464, 0.1575], ["Hf", 0.7591, 0.6301, 0.6429], ["O", 0.7474, 0.0349, 0.5268], ["O", 0.9281, 0.2845, 0.7151], ["O", 0.5236, 0.4403, 0.6929], ["O", 0.3158, 0.5019, 0.587], ["Hf", 0.4787, 0.8875, 0.645], ["O", 0.6894, 0.9804, 0.3004], ["O", 0.1126, 0.7502, 0.7999], ["P", 0.9209, 0.8913, 0.9964], ["O", 0.7619, 0.4678, 0.5615], ["O", 0.5596, 0.4652, 0.4204], ["O", 0.4209, 0.6288, 0.3637], ["O", 0.9448, 0.5825, 0.6539], ["Hf", 0.1742, 0.9129, 0.8325], ["O", 0.2307, 0.9038, 0.0116], ["O", 0.1574, 0.1079, 0.7721], ["O", 0.4848, 0.4615, 0.1773], ["O", 0.0942, 0.8389, 0.2587], ["O", 0.5615, 0.9021, 0.478], ["O", 0.9648, 0.4796, 0.3989], ["O", 0.4047, 0.2437, 0.8376], ["O", 0.1056, 0.1303, 0.4891], ["O", 0.5635, 0.705, 0.161], ["O", 0.5069, 0.2805, 0.0443], ["O", 0.5388, 0.7193, 0.9368], ["O", 0.7415, 0.5756, 0.8096], ["O", 0.2709, 0.3835, 0.4022]]}, "structure_after_r2scan": {"lattice_angstrom": [[11.055, -0.076, -0.253], [-0.076, 11.004, -0.223], [-0.253, -0.223, 10.891]], "sites_fractional": [["O", 0.6441, 0.6829, 0.4822], ["O", 0.5353, 0.0757, 0.939], ["O", 0.6412, 0.4596, 0.0138], ["Hf", 0.947, 0.4231, 0.5902], ["O", 0.3871, 0.7519, 0.5552], ["Hf", 0.6094, 0.6132, 0.3059], ["Hf", 0.4938, 0.2542, 0.6722], ["Hf", 0.5796, 0.079, 0.3992], ["O", 0.4309, 0.4658, 0.9432], ["O", 0.5731, 0.6653, 0.6962], ["O", 0.8477, 0.7914, 0.5941], ["O", 0.8518, 0.2809, 0.4946], ["O", 0.3081, 0.8447, 0.2396], ["Hf", 0.3137, 0.4819, 0.2587], ["Hf", 0.2679, 0.7598, 0.4024], ["O", 0.8817, 0.9322, 0.1224], ["O", 0.6477, 0.1843, 0.7533], ["O", 0.1803, 0.0884, 0.2205], ["O", 0.2333, 0.9401, 0.4553], ["Hf", 0.7446, 0.8613, 0.4503], ["Hf", 0.1877, 0.7553, 0.1155], ["O", 0.8087, 0.8723, 0.9098], ["O", 0.3135, 0.2779, 0.5939], ["O", 0.1246, 0.3936, 0.5834], ["O", 0.9904, 0.7729, 0.0322], ["O", 0.9418, 0.5996, 0.2108], ["O", 0.2204, 0.3627, 0.1576], ["P", 0.5147, 0.4195, 0.0435], ["O", 0.0101, 0.9791, 0.9321], ["O", 0.4434, 0.0873, 0.2834], ["Hf", 0.7891, 0.0969, 0.2001], ["O", 0.6115, 0.9174, 0.745], ["O", 0.7563, 0.7354, 0.2993], ["O", 0.4644, 0.889, 0.0685], ["O", 0.8516, 0.0748, 0.7699], ["Hf", 0.0764, 0.0113, 0.3544], ["O", 0.6823, 0.2137, 0.2952], ["O", 0.1288, 0.7069, 0.4944], ["O", 0.9593, 0.1327, 0.2616], ["O", 0.7634, 0.4818, 0.2866], ["P", 0.4718, 0.7514, 0.0547], ["O", 0.9513, 0.3726, 0.2155], ["O", 0.3458, 0.687, 0.0526], ["O", 0.3338, 0.1274, 0.0162], ["P", 0.9089, 0.4876, 0.2808], ["Hf", 0.2272, 0.0659, 0.6036], ["P", 0.4436, 0.1734, 0.9535], ["O", 0.7638, 0.1125, 0.0251], ["O", 0.6106, 0.2364, 0.5242], ["O", 0.4299, 0.0809, 0.5863], ["Hf", 0.9144, 0.7826, 0.2299], ["Hf", 0.7848, 0.1785, 0.6314], ["O", 0.3249, 0.9399, 0.7363], ["Hf", 0.0353, 0.7581, 0.6324], ["Hf", 0.481, 0.5872, 0.5511], ["Hf", 0.5786, 0.5547, 0.8452], ["O", 0.2081, 0.6217, 0.2483], ["O", 0.0299, 0.2311, 0.0036], ["Hf", 0.7008, 0.3567, 0.4177], ["O", 0.0917, 0.9334, 0.6522], ["Hf", 0.0016, 0.1653, 0.8381], ["Hf", 0.3379, 0.003, 0.1576], ["O", 0.9179, 0.903, 0.3775], ["P", 0.253, 0.3927, 0.5428], ["Hf", 0.6986, 0.0324, 0.8641], ["Hf", 0.0853, 0.2462, 0.1708], ["Hf", 0.7615, 0.6371, 0.6553], ["O", 0.7559, 0.039, 0.5219], ["O", 0.9333, 0.2903, 0.7222], ["O", 0.5249, 0.434, 0.6931], ["O", 0.3184, 0.5095, 0.5884], ["Hf", 0.472, 0.904, 0.6347], ["O", 0.6924, 0.9776, 0.2915], ["O", 0.122, 0.7563, 0.7976], ["P", 0.9229, 0.8894, 0.9902], ["O", 0.7609, 0.4745, 0.5684], ["O", 0.5568, 0.4654, 0.4188], ["O", 0.4185, 0.6271, 0.3632], ["O", 0.9479, 0.5914, 0.6675], ["Hf", 0.1793, 0.9211, 0.8345], ["O", 0.2213, 0.9007, 0.0185], ["O", 0.1582, 0.1154, 0.7798], ["O", 0.4843, 0.4622, 0.1765], ["O", 0.0909, 0.83, 0.2589], ["O", 0.5634, 0.9116, 0.4718], ["O", 0.9575, 0.4958, 0.4135], ["O", 0.4106, 0.2309, 0.8325], ["O", 0.1026, 0.1306, 0.4915], ["O", 0.5503, 0.7058, 0.1635], ["O", 0.5048, 0.2756, 0.0465], ["O", 0.5321, 0.712, 0.9365], ["O", 0.7493, 0.5739, 0.8205], ["O", 0.2595, 0.386, 0.4018]]}, "run_times": ["r²SCAN and HSE06 on the channel's crystal in our DFT code (4 atoms): 11 s on 16 vCPUs (Intel Xeon).", "melt, quench and vibrations of the glass with PET-MAD, 6 runs (93 atoms): 1,009 to 1,897 s each on 4 vCPUs (AMD EPYC, Intel Xeon).", "r²SCAN relaxation of the glass in our DFT code, 6 runs (93 atoms): 113 to 845 s each on 16 vCPUs (AMD EPYC).", "levels of the glass in our DFT code, once with HSE06 and twice with dielectric-dependent PBE0, 6 runs (93 atoms): 370 to 1,429 s each on 16 vCPUs (AMD EPYC, Intel Xeon).", "melt and quench of the insulator on the channel with PET-MAD, 10 runs (270 atoms): 694 to 1,457 s each on 16 vCPUs (AMD EPYC, Intel Xeon).", "r²SCAN relaxation of the stack in our DFT code, 10 runs (360 atoms): 513 to 949 s each on 16 vCPUs (Intel Xeon)."]}